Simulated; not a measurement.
{"formula": "Ag2HgI3Br", "space_group": "Cm", "property": "band gap", "method": {"name": "HSE06, without phonons or spin–orbit coupling, but for the values that name the coupling", "program": "dft", "known_error": "In our tests on 80 compounds of Cu or Ag, HSE06 missed the measured gap by 0.35 eV on average, and was usually too narrow."}, "notes": ["The change that spin–orbit coupling makes to the gap is from HSE06 made self-consistent with it."], "values": {"band_gap_eV": 2.09, "gap_type": "direct", "valence_top_at": "Γ", "conduction_bottom_at": "Γ", "least_direct_gap_eV": 2.09, "band_gap_with_spin_orbit_eV": 1.85, "least_direct_gap_with_spin_orbit_eV": 1.85}, "structure": {"cell": {"a": 8.852, "b": 8.912, "c": 6.228, "beta": 91.08}, "sites": [["Ag", "4b", 0, 0.2334, 0], ["Hg", "2a", 0.2642, 0, 0.508], ["I", "2a", 0.5174, 0, 0.2446], ["I", "4b", 0.2452, 0.2746, 0.7219], ["Br", "2a", 0.9976, 0, 0.2687]], "relaxed_in": "r²SCAN+rVV10", "starting_structure": "a calculated one from the Open Quantum Materials Database"}, "ground_state": {"method": "r²SCAN+rVV10", "program": "dft", "energy_above_hull_meV_per_atom": 23, "band_gap_eV": 1.39, "band_gap_with_spin_orbit_eV": 1.2, "magnetic_order": "none"}, "run_times": {"this_property": ["HSE06 single point with band energies (7 atoms, 54 k-points, bands at 3 k-points): 44 s on 16 vCPUs (Intel Xeon).", "HSE06 single point (7 atoms, 16 k-points): 13 s on 16 vCPUs (Intel Xeon).", "HSE06+SOC single point (7 atoms, 16 k-points): 1.7 min on 16 vCPUs (Intel Xeon).", "Together these used 43 vCPU-minutes."]}}